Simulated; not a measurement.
{"formula": "C7H14INaO6", "space_group": "C222_1", "property": "spin–orbit splittings at the band edges", "method": {"name": "r²SCAN with spin–orbit coupling", "program": "dft", "known_error": "In our tests on 11 semiconductors with no atom heavier than tellurium, r²SCAN's split-off energies were typically 5% under the measured ones (in Carrier and Wei, arXiv:cond-mat/0403409), while its gaps are usually too narrow, and its spin splittings have had only one test against measurement (Sakano et al., arXiv:1205.3005)."}, "notes": ["The bands, and so the gap, were made self-consistent with spin–orbit coupling, with no atom moved.", "Coordinates of k are in the reciprocal axes of the conventional cell.", "The remaining notes are on the crystal's structure and ground state.", "The gap in r²SCAN+rVV10 is typically 20 to 30% too narrow, by our tests.", "With spin–orbit coupling a gap in r²SCAN+rVV10 is usually too narrow, so it needn't be nearer the real one than the gap without."], "values": {"r²SCAN_gap_without_the_coupling_eV": 5.53, "r²SCAN_gap_with_the_coupling_eV": 5.36, "valence_top_at": "near k = (0.28, 0, 0)", "conduction_bottom_at": "near k = (0.03, 0, 0)", "valence_spin_splitting_meV": 39, "conduction_spin_splitting_meV": 0}, "structure": {"cell": {"a": 6.847, "b": 11.26, "c": 15.3}, "sites": [["Na", "4b", 0, 0.2142, 0.25], ["H", "8c", -0.0127, 0.0351, 0.1209], ["H", "8c", 0.0298, 0.1918, 0.6298], ["H", "8c", 0.0421, 0.3878, 0.1011], ["H", "8c", 0.0582, 0.3921, 0.6968], ["H", "8c", 0.2214, 0.0528, 0.7408], ["H", "8c", 0.2308, 0.2566, 0.4436], ["H", "8c", 0.2405, 0.0862, 0.9465], ["C", "4b", 0, 0.6626, 0.25], ["C", "8c", 0.0885, 0.0594, 0.7806], ["C", "8c", 0.1078, 0.1719, 0.8365], ["C", "8c", 0.2316, 0.3376, 0.4039], ["O", "8c", 0.0507, 0.3512, 0.3589], ["O", "8c", 0.0848, 0.0453, 0.167], ["O", "8c", 0.1584, 0.2674, 0.7782], ["I", "4a", 0.7477, 0, 0]], "relaxed_in": "r²SCAN+rVV10", "starting_structure": "a measured one from the Crystallography Open Database"}, "ground_state": {"method": "r²SCAN+rVV10", "program": "dft", "energy_above_hull_meV_per_atom": 199, "magnetic_order": "none"}, "notes_on_the_results": {"notes": ["Without the coupling, neither edge is a threefold level that lies clear of the other bands, so no split-off energy is given.", "Spins at the valence edge: the band's two branches lie 39 meV apart, with their spins along [1 0 0]. The edge is a valley away from the k-points at which time reversal makes them meet, so it has no linear coefficient. Of such points the band comes nearest to the edge at Γ, 21 meV lower, near which its branches part by 2αk, with α of 0.12 eV Å along [1 0 0], 0.05 along [0 1 0], and next to nothing at right angles to both.", "Spins at the conduction edge: the band's two branches lie within 1 meV of each other. The edge lies 0.026 Å⁻¹ from Γ, where time reversal makes them meet, and 2.7 meV lower than the band there. That is more than the splitting, so the edge has been moved by something else, and no linear coefficient describes it."]}, "run_times": {"this_property": ["r²SCAN single point (58 atoms, 16 k-points): 33 s on 4 vCPUs (AMD EPYC).", "r²SCAN single point (58 atoms, 72 k-points): 28 s on 16 vCPUs (AMD EPYC).", "r²SCAN single point with band energies, 2 runs (58 atoms, 16 k-points): 15 s (bands at 4 k-points) and 26 s (bands at 34 k-points) on 16 vCPUs (AMD EPYC).", "r²SCAN+SOC single point with band energies (58 atoms, 16 k-points, with a search for the band edges over many further k-points): 2.2 min on 16 vCPUs (AMD EPYC).", "Together these used 56 vCPU-minutes."]}}